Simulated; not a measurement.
{"formula": "BaSc2(SeO3)4", "space_group": "P-1", "property": "orbital make-up of the electronic states", "method": {"name": "r²SCAN, with Löwdin's projections of the states", "program": "our DFT code", "known_error": "In our tests on 61 crystals, our DFT code and VASP agreed within 0.05 eV on a centre and 1 point on a share nine times in ten, but another choice of orbitals often changes a share by 10 to 60% of itself, and typically moves a centre by 0.1 eV, or by 0.3 for an early metal's d and 0.7 for a metal's p."}, "notes": ["Our DFT code projects the states on free atoms' orbitals, made orthogonal by Löwdin's method, and our own script averages over energy, so counts and shares are approximate.", "A shell's centre is the mean energy of the middle 80% of its filled states, over all its element's atoms, and its marks are the means around their 10% and 90% points. Its count includes its share of the bonds, so a formally empty shell has one too.", "What a shell has below the lowest energy that is counted, as in the 2s bands of N, O and F, is left out, so its count can be short.", "Energies are from the valence-band top, and states are counted down to −12 eV, or −17 for Ba 5p. A shell may have gaps between its marks, so its centre is a mean and needn't be a level. Weight in a distant band can pull a mark far out, and the centre too.", "The shares of the highest filled and the lowest empty state are means over any states that are degenerate with them. Those within 0.3 eV can differ, since a flatter band nearby can outweigh that state.", "The rest of the states lies in shells that aren't named, such as most elements' outer s, or in no orbital, as between the atoms. Most metals' empty p shells aren't projected on, so their neighbours' counts and shares take in part of that weight.", "The empty d shell of Ba is projected on for the shares, and not for the counts.", "The d shells of Ba and Sc are wide enough to take in part of the neighbours' states, so their weight in the filled states can be too high.", "These states are calculated without spin–orbit coupling, which would split Ba 5p and Se 4p.", "The remaining notes are on the crystal's structure and ground state.", "The gap in r²SCAN is typically 20 to 30% too narrow, by our tests."], "values": {"filled_shells": {"Ba 5p": {"electrons_per_atom": 6.0, "centre_eV": -10.71, "lower_mark_eV": -11.2, "upper_mark_eV": -9.8}, "Sc 3d": {"electrons_per_atom": 1.2, "centre_eV": -3.16, "lower_mark_eV": -6.8, "upper_mark_eV": -1.0}, "Se 4p": {"electrons_per_atom": 2.1, "centre_eV": -4.76, "lower_mark_eV": -6.0, "upper_mark_eV": -1.1}, "O 2p": {"electrons_per_atom": 4.9, "centre_eV": -2.54, "lower_mark_eV": -5.9, "upper_mark_eV": -0.7}}, "shares_within_0.3_eV_of_the_valence_band_top_percent": {"O 2p": 72, "Se 4p": 12, "Ba 5d": 1, "Sc 3d": 1, "the rest": 13}, "shares_within_0.3_eV_of_the_conduction_band_bottom_percent": {"Sc 3d": 47, "Se 4p": 28, "O 2p": 10, "Ba 5d": 4, "the rest": 11}, "shares_of_the_highest_filled_state_percent": {"O 2p": 72, "Se 4p": 13, "the rest": 15}, "shares_of_the_lowest_empty_state_percent": {"Sc 3d": 51, "Se 4p": 25, "Ba 5d": 8, "O 2p": 6, "the rest": 11}}, "structure": {"cell": {"a": 5.376, "b": 7.077, "c": 7.972, "alpha": 85.61, "beta": 89.51, "gamma": 85.04}, "sites": [["Ba", "1a", 0, 0, 0], ["Sc", "1b", 0, 0, 0.5], ["Sc", "1e", 0.5, 0.5, 0], ["Se", "2i", 0.0061, 0.548, 0.7353], ["Se", "2i", 0.4771, 0.1991, 0.6866], ["O", "2i", 0.0241, 0.7116, 0.5719], ["O", "2i", 0.1602, 0.6424, 0.8937], ["O", "2i", 0.2459, 0.9364, 0.2999], ["O", "2i", 0.2745, 0.0301, 0.6781], ["O", "2i", 0.2974, 0.4142, 0.2093], ["O", "2i", 0.4374, 0.2412, 0.8946]], "relaxed_in": "r²SCAN", "starting_structure": "a calculated one from the Open Quantum Materials Database"}, "ground_state": {"method": "r²SCAN", "program": "our DFT code", "energy_above_hull_meV_per_atom": 0, "magnetic_order": "none"}, "notes_on_the_results": {"notes": ["The highest energy at which Ba 5p holds most of the states is −10.66 eV, with no empty range between that and the next filled states."]}, "run_times": {"this_property": ["Our DFT code, r²SCAN single point with density of states, 2 runs (19 atoms, 80 k-points, 616-point k-mesh for the density of states): 51 to 63 s each on 16 vCPUs (AMD EPYC).", "Of these, the runs added for the analysis of the shells used 14 vCPU-minutes.", "Of these, the runs added for the analysis of the band edges used 17 vCPU-minutes."]}}